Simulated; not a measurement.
{"material": "amorphous Ge₃₉Sb₂₈Se₂₀Te₁₃", "nominal_atomic_percent": {"Ge": 39.0, "Sb": 28.0, "Se": 20.0, "Te": 13.0}, "how_its_cells_were_made": "A learned potential (a NEP) cooled 6 melts of about 100 atoms (starting temperature 1200 K) at 0.7 K/ps, under 0.3 GPa, and another, PET-MAD, annealed them. VASP, in r²SCAN+rVV10 without spin, then relaxed each glass's atoms and volume at 0 K. The melts were cooled under a load, which was chosen to bring six trial glasses near their measured densities. So fast a quench leaves more disorder than a real glass has, and the composition may really crystallise or unmix.", "cell": "Number 3 of 6. One cell's values scatter about the glass's.", "atoms_in_the_cell": {"Ge": 39, "Sb": 28, "Se": 20, "Te": 13}, "structure": {"method": "A learned potential's quench, last relaxed in r²SCAN+rVV10 by our DFT code.", "cubic_cell_side_angstrom": 14.279, "positions_angstrom": {"Ge": [[12.91, 0.28, 12.33], [4.76, 13.5, 9.86], [1.19, 3.2, 7.49], [1.77, 11.51, 0.9], [0.01, 10.31, 13.55], [4.37, 5.08, 11.44], [12.91, 12.13, 10.8], [2.57, 2.34, 9.45], [11.92, 13.26, 0.13], [7.54, 9.93, 4.84], [2.47, 0.37, 3.31], [6.64, 7.13, 0.36], [6.41, 6.05, 12.39], [9.67, 6.72, 6.21], [1.82, 4.53, 3.64], [13.65, 8.44, 5.79], [13.69, 4.88, 7.76], [4.97, 8.44, 1.69], [1.7, 2.64, 11.84], [5.75, 12.75, 3.17], [6.81, 0.7, 3.08], [7.94, 12.92, 12.34], [9.93, 4.6, 11.88], [9.4, 13.35, 0.09], [7.17, 7.55, 10.5], [7.4, 7.62, 5.76], [5.51, 10.71, 6.09], [11.15, 8.44, 5.28], [10.57, 2.99, 6.94], [0.24, 8.47, 3.43], [10.58, 4.63, 5.14], [11.77, 1.05, 6.1], [5.95, 10.13, 8.48], [6.35, 2.08, 11.1], [12.52, 4.04, 13.96], [7.35, 9.45, 12.18], [9.97, 5.97, 8.52], [6.54, 6.21, 3.94], [14.11, 3.18, 4.05]], "Sb": [[12.62, 9.27, 1.75], [11.61, 3.97, 9.18], [13.82, 11.06, 6.49], [2.17, 10.84, 7.7], [3.0, 4.69, 6.08], [3.51, 8.87, 5.94], [5.7, 11.46, 12.89], [8.4, 11.1, 8.64], [11.54, 11.73, 3.02], [13.11, 5.33, 5.2], [4.94, 3.57, 9.3], [6.71, 10.42, 2.3], [4.37, 2.32, 4.92], [7.97, 2.63, 7.36], [5.47, 7.55, 7.75], [8.55, 0.63, 10.56], [0.19, 1.2, 5.91], [13.77, 13.74, 8.61], [10.04, 10.88, 5.46], [4.24, 10.94, 10.39], [7.12, 13.69, 8.43], [1.71, 6.67, 13.2], [1.47, 12.24, 4.59], [10.53, 0.59, 3.75], [0.84, 7.13, 7.64], [0.87, 9.17, 9.75], [10.18, 3.36, 2.78], [12.78, 2.47, 1.86]], "Se": [[2.86, 0.11, 8.62], [8.51, 8.54, 14.08], [4.91, 12.9, 5.44], [8.11, 0.89, 1.02], [4.71, 0.48, 11.91], [8.34, 0.18, 5.03], [13.5, 1.47, 10.13], [2.1, 10.13, 3.04], [0.89, 11.66, 11.62], [7.73, 5.66, 1.93], [11.28, 13.66, 7.75], [10.93, 5.79, 13.82], [9.09, 11.0, 11.22], [1.01, 6.46, 2.31], [2.75, 6.67, 10.73], [4.31, 6.78, 3.34], [9.31, 11.49, 1.67], [3.48, 3.66, 13.14], [7.89, 4.78, 8.87], [13.9, 8.04, 12.65]], "Te": [[0.06, 13.53, 2.45], [9.83, 7.44, 10.69], [11.73, 10.95, 13.15], [14.15, 4.59, 11.9], [3.37, 9.17, 14.0], [11.0, 2.09, 13.05], [0.87, 0.98, 13.64], [10.76, 7.55, 2.85], [3.68, 3.15, 2.31], [7.33, 3.66, 13.05], [3.93, 13.46, 1.41], [12.5, 9.88, 9.18], [6.94, 3.65, 4.79]]}}, "density": {"method": "The volume that VASP's r²SCAN+rVV10 gave after the learned potential's quench.", "known_error": "It was about 4% under the measured density in 32 chalcogenide glasses and films.", "g_per_cm3": 5.41}, "thermal_conductivity": {"method": "Calculated by the harmonic theory of Allen and Feldman, in r²SCAN+rVV10 without spin, by our plane-wave PAW DFT code. That relaxed the cell's atoms again at its volume, to 0.003 eV/Å, and found its force constants by perturbation theory, at 300 eV and Γ. They were interpolated to 4×4×4 wavevectors, with the long-ranged forces of the Born charges. A mode's diffusivity sums its couplings to the others by the heat flux, and we gave that sum's delta function a Gaussian's standard deviation of 0.38 meV, which is four spacings of the lower half of the modes. The modes have Bose–Einstein statistics, and the structure is frozen at every temperature. Anharmonicity, the long free paths of sound waves, any electrons' heat and a film's interfaces are left out.", "known_error": "It usually reads low, and it failed its check on changes. For about 35 chalcogenide glasses and films at room temperature, it gave a median of about 0.75 of the measured value, and 0.6 to 1.15 for eight in ten. Most bulk selenides read about 0.7, as did Ge₂Sb₂Te₅, the best-measured film, while one laboratory's films and two Te-rich glasses mostly read high. It followed the changes among bulk Ge–Ga–Se glasses, but among like tellurides it did worse than assuming none. Other temperatures are unchecked, and many such glasses soften or crystallise below 600 K.", "at_300_k_w_per_m_k": 0.171, "along_x_y_and_z_at_300_k_w_per_m_k": [0.169, 0.186, 0.159], "by_temperature_w_per_m_k": {"100 K": 0.158, "150 K": 0.166, "200 K": 0.169, "250 K": 0.17, "300 K": 0.171, "400 K": 0.172, "500 K": 0.173, "600 K": 0.173}}, "dielectric_response": {"method": "Perturbation theory in r²SCAN+rVV10 by our DFT code, on one shifted k-point, with the ions' part from the harmonic modes at Γ. One soft mode can dominate that part in a cell.", "known_error": "These weren't checked against measurements, and defect levels in a quenched cell's gap can inflate them. In 99 chalcogenide cells the electronic constant was a median 6% above that of a method in VASP, and the static one 9%. In this cell, the program warned that the k-points may be too few for this response.", "electronic_dielectric_constant": 22.3, "static_dielectric_constant": 38.4, "mean_born_charges_e": {"Ge": 1.35, "Sb": 0.7, "Se": -2.3, "Te": -2.01}}, "run_times": ["r²SCAN+rVV10 relaxation, perturbation theory with a field and Allen–Feldman sums in our DFT code (100 atoms): 1,410 s on 16 vCPUs (AMD EPYC)."]}